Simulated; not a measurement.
{"fragment": "Ir(C2H4)2Cp", "formula": "IrC9H13", "abbreviations": {"Cp": "cyclopentadienyl, C5H5"}, "face": "IrSi(011)", "about": "Part of a network of reactions for the thermal atomic layer deposition of IrSi on itself. The slab was cut from the crystal at rev-vdW-DF2's lattice (a = 5.556, b = 3.295, c = 6.265 Å), and is 7.4 Å thick, with its lowest 50% of atoms held and Si outermost. In rev-vdW-DF2 it had the lowest surface energy, by only 1 to 3%, of 38 endings of 9 low-index faces that aren't polar, each in its smallest cell, at chemical potentials midway between those of the film's equilibria with its two neighbouring solids. In rev-vdW-DF2's tests of this slab with Cl, CO and an adatom, a finer k-mesh than the energies' moved an energy of adsorption by up to 0.03 eV (1.6%), and more held layers by 0.07 eV (4.1%), where the percentages are of those energies' mean size.", "method": "Plane-wave PAW DFT. rev-vdW-DF2 made the structures and vibrations, from starts that learned potentials proposed, and r²SCAN+rVV10, optB88-vdW and RPBE are single points on those structures. optB88-vdW is close kin to rev-vdW-DF2, so their agreement shows little, and RPBE has no dispersion, so it binds large fragments too weakly. A star marks what is adsorbed. Each fragment is alone in its cell on a clean face, where a film that grows is crowded and rough. Energies are electronic, with no zero-point energy unless they say so. The slab is Ir48Si48, with its lowest 48 atoms held, in a cell of 1.57 nm² by 27.5 Å, with a dipole correction. Its k-mesh is 2×2 shifted for structures and 2×2 shifted for energies, which are extrapolated from a Gaussian smearing of 0.2 eV. Each energy had a search for lower electronic states. rev-vdW-DF2's also tested for a magnet, and the other methods have spin only where it found one. Free molecules and solids were relaxed in rev-vdW-DF2 too, in cells and meshes of their own, and each method has one cutoff for them and the slab. Atoms count as bonded within 1.22 times the sum of their covalent radii plus 0.1 Å, and hollows of different stacking aren't told apart. Wavenumbers are with the slab held still, so by the reduced mass the stretch of a bond to one of its atoms is too low, by up to about half where that atom is much the lighter.", "search": "The learned potential PET-MAD relaxed 112 starts, which were made by bringing the free molecule down onto the face, and as that could put its centre on the slab, 72 more that were docked. It then tried 96 changes to the lowest. Another learned potential relaxed 144 more starts. DFT relaxed 5 of the proposed structures. Its state came from none of those searches' starts, but from a second search or a saddle's descent.", "known_errors": ["Against 9 binding energies of H, O and small molecules on Ru, Rh and Ir, derived from measurements, the mean absolute error was 0.33 eV (29% of the mean size) in rev-vdW-DF2, 0.49 (43%) in r²SCAN+rVV10, 0.33 (29%) in optB88-vdW and 0.29 (25%) in RPBE. In rev-vdW-DF2, all of them were too strong. RPBE's error is mostly that of NH₃ and two alkanes, which it binds too weakly or not at all. In rev-vdW-DF2, 7 differences between them of over 0.2 eV (0.61 on average) were 25% off, and 100% had the right sign. So rev-vdW-DF2 missed our pass mark (0.2 eV and 25%, with differences under 50% off and 85% right in sign). Trends between faces are barely tested. No measured case had a halogen, a precursor or a large ligand, or was on Mo or a compound.", "In all 26 whole reactions that were checked against tabulated enthalpies (of metal halides, carbonyls and RuO₄), all four methods put the way from the gaseous precursor to the film too far uphill, by a mean 1.6 to 1.9 eV a molecule (47% to 57% of the mean size). Their spread doesn't show this error, and how it's shared among the steps is unknown.", "A random 75 early fragments were searched again, about three times as hard and from another seed. In rev-vdW-DF2 that found a state over 0.1 eV lower (3% of a mean formation energy) in 6 of them, by at most 0.8 eV. The larger ones among them had had about 50 to 65 starts on PET-MAD, where later ones have 112."], "adsorption_energy_eV": {"reaction": "Ir(C2H4)2Cp(g) → Ir(C2H4)2(Cp)*", "rev-vdW-DF2": -1.8, "r²SCAN+rVV10": -2.23, "optB88-vdW": -1.68, "RPBE": 0.26, "range": "2.49 eV, 167% of their mean size (0.55 eV without RPBE)", "signs": "differ, but only by RPBE's"}, "formation_energy_eV": {"reaction": "Ir(solid) + 9 CH4(g) → Ir(C2H4)2(Cp)* + 11.5 H2(g)", "rev-vdW-DF2": 8.99, "r²SCAN+rVV10": 9.7, "optB88-vdW": 9.07, "RPBE": 11.95, "range": "2.96 eV, 30% of their mean size (0.71 eV without RPBE)", "signs": "agree"}, "desorption": {"about": "Whole, by detailed balance with an ideal gas, assuming that every collision sticks with no barrier, on 15 sites a nm². It may react sooner. The adsorbate's atoms vibrate harmonically on a rigid slab, with imaginary modes and those under 50 cm⁻¹ raised to that, which understates the entropy of what is loosely bound.", "°C": [200, 300, 400], "rev-vdW-DF2_zero_point_change_on_adsorbing_eV": 0.01, "free_energy_of_adsorption_at_10_Pa_eV": {"rev-vdW-DF2": [-0.23, 0.1, 0.42], "r²SCAN+rVV10": [-0.66, -0.34, -0.02], "optB88-vdW": [-0.12, 0.21, 0.53]}, "log10_rate_constant_per_s": {"rev-vdW-DF2": [1.2, 4.5, 6.7], "r²SCAN+rVV10": [-3.4, 0.6, 3.4], "optB88-vdW": [2.4, 5.5, 7.5], "range": [5.8, 4.9, 4.1]}, "unbound_at_this_structure_or_too_weakly_bound_for_a_rate_in": ["RPBE"]}, "in_rev-vdW-DF2": {"bonded": "Ir to 1 Ir and 1 Si; C to 1 Ir; C to 1 Si", "bonds_to_the_slab_Å": {"Ir1–Si(s)": [2.43], "Ir1–Ir(s)": [3.04], "C14–Ir(s)": [2.18], "C16–Si(s)": [1.89]}, "own_bonds_Å": {"Ir1–C2": 2.17, "Ir1–C5": 2.19, "C2–C5": 1.42, "Ir1–C8": 2.22, "Ir1–C11": 2.21, "C8–C11": 1.41, "C14–C16": 1.55, "Ir1–C18": 2.22, "C16–C18": 1.5, "Ir1–C20": 2.09, "C18–C20": 1.45, "Ir1–C22": 2.27, "C14–C22": 1.51, "C20–C22": 1.45}, "bader_charge_e": -0.82, "bader_charges_e": {"Ir1": 0.24, "C2": -0.1, "C5": -0.13, "C8": -0.1, "C11": -0.11, "C14": -0.1, "C16": -0.61, "C18": -0.09, "C20": -0.09, "C22": -0.11}, "work_function_eV": {"clean": 4.95, "with_it": 4.23}, "d_band_centre_of_the_bonded_atoms_when_clean_eV": -2.11, "largest_move_of_a_slab_atom_Å": 0.23, "wavenumbers_cm-1": "49 59 94 109 121 166 190 205 218 246 297 305 321 347 353 387 467 489 502 617 650 704 736 741 758 811 814 840 876 889 899 913 923 937 938 949 959 970 985 1014 1022 1050 1073 1165 1173 1179 1188 1196 1210 1250 1307 1335 1396 1428 1460 1489 2861 2915 2916 3004 3025 3033 3049 3058 3068 3087 3095 3100 3118", "poses_and_their_eV_above_it_on_the_structures_mesh": [["Ir to 1 Ir and 1 Si; C to 1 Ir; C to 1 Si", 0.0], ["Ir to 1 Si", 0.65], ["Ir to 1 Si", 0.8], ["Ir to 1 Si", 0.91]], "structure_Å": "Ir1 0.00 0.00 2.22; C2 0.75 1.86 3.06; H3 1.76 2.09 2.69; H4 0.64 1.86 4.14; C5 -0.36 2.16 2.22; H6 -1.34 2.39 2.65; H7 -0.17 2.68 1.27; C8 -1.50 0.09 3.85; H9 -1.31 -0.71 4.57; H10 -1.54 1.09 4.29; C11 -2.16 -0.19 2.64; H12 -2.49 -1.20 2.39; H13 -2.70 0.61 2.12; C14 2.04 -2.16 1.35; H15 2.98 -2.73 1.49; C16 0.80 -2.97 1.82; H17 1.07 -3.98 2.19; C18 0.21 -2.11 2.90; H19 -0.61 -2.49 3.51; C20 1.22 -1.21 3.41; H21 1.39 -0.87 4.44; C22 2.06 -0.96 2.26; H23 2.94 -0.31 2.30; Ir(s) -0.77 -0.82 -0.61; Si(s) 1.20 0.43 0.15; Ir(s) 1.91 -1.80 -0.79; Si(s) -0.08 -3.03 0.16"}, "run_times": ["a search for a fragment's poses with the learned potential PET-MAD (119 atoms): 1,141 s on 16 vCPUs (AMD EPYC).", "relaxations with a learned potential, and not DFT (119 atoms): 23 s on one shared H100.", "rev-vdW-DF2 relaxation of a slab, 7 runs (96 to 119 atoms): 55 to 1,483 s each on 16 vCPUs (AMD EPYC, Intel Xeon).", "rev-vdW-DF2 single point on a slab, with a search for lower electronic states, 3 runs (96 to 119 atoms): 26 to 464 s each on 16 vCPUs (AMD EPYC).", "r²SCAN+rVV10 single point on a slab, with a search for lower electronic states, 2 runs (96 to 119 atoms): 161 to 365 s each on 16 vCPUs (AMD EPYC, Intel Xeon).", "optB88-vdW single point on a slab, with a search for lower electronic states, 2 runs (96 to 119 atoms): 31 to 94 s each on 16 vCPUs (AMD EPYC, Intel Xeon).", "RPBE single point on a slab, with a search for lower electronic states, 2 runs (96 to 119 atoms): 26 to 119 s each on 16 vCPUs (AMD EPYC).", "rev-vdW-DF2 force constants of an adsorbate by finite differences in the DFT code, 4 runs (119 atoms): 914 to 2,475 s each on 16 vCPUs (AMD EPYC, Intel Xeon)."]}